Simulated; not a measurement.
{"formula": "MgCoNi14", "space_group": "Amm2", "property": "Bader charges", "method": {"name": "r²SCAN, with Bader's analysis of the density", "program": "our DFT code", "known_error": "In our tests on over 100 crystals, our DFT code's and VASP's mean charges of an element differed by 0.01 e in the median, and by about 0.3 e at most, in perchlorates, where our DFT code's match a calculation with all the electrons."}, "notes": ["Sites are numbered by element in the order of the structure's list, and are given only where an element's atoms differ by 0.05 e or more.", "A Bader charge is not an oxidation state: in a salt it's usually smaller, and in an alloy it also counts how the atoms share the space.", "Our own script averages the atoms' charges, and gives any maximum of the density on a bond between two like atoms of a non-metal or metalloid to those atoms.", "Electrons between the atoms, as in an electride, count as an atom's unless the density has a maximum there.", "The remaining notes are on the crystal's structure and ground state.", "r²SCAN puts the magnetic metals Cr, Fe and Co too low in energy beside many of their compounds, so one that has been made can seem unstable, most of all where that element is among its competing phases.", "r²SCAN can give a metal moments that are too large, or that the real one lacks, and can choose the wrong order."], "values": {"mean_charges_e": {"Mg": 1.59, "Co": -0.06, "Ni": -0.11}, "charges_of_unlike_sites_e": {"Ni1": 0.01, "Ni2": -0.02, "Ni3": -0.02, "Ni4": -0.11, "Ni5": -0.31, "Ni6": -0.02, "Ni7": -0.14}, "mean_basin_volumes_Å3": {"Mg": 4.5, "Co": 11.7, "Ni": 11.2}}, "structure": {"cell": {"a": 8.126, "b": 4.966, "c": 8.582}, "sites": [["Mg", "2a", 0, 0, 0], ["Co", "2a", 0, 0, 0.4999], ["Ni", "2b", 0.5, 0, 0.3316], ["Ni", "2b", 0.5, 0, 0.8304], ["Ni", "4c", 0.2461, 0, 0.6637], ["Ni", "4c", 0.255, 0, 0.1657], ["Ni", "4d", 0, 0.2495, 0.2506], ["Ni", "4e", 0.5, 0.2487, 0.5827], ["Ni", "8f", 0.2537, 0.2465, 0.4136]], "relaxed_in": "r²SCAN", "starting_structure": "a calculated one from the Alexandria database"}, "ground_state": {"method": "r²SCAN", "program": "our DFT code", "energy_above_hull_meV_per_atom": 68, "magnetic_order": "ferromagnetic"}, "run_times": {"this_property": ["Our DFT code, r²SCAN single point with Bader charges (16 atoms, 1,200 k-points, spin-polarised): 3.9 min on 16 vCPUs (AMD EPYC)."]}}